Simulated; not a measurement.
{"formula": "C26H28N6", "space_group": "P-1", "property": "spin–orbit splittings at the band edges", "method": {"name": "r²SCAN with spin–orbit coupling", "program": "dft", "known_error": "In our tests on 11 semiconductors with no atom heavier than tellurium, r²SCAN's split-off energies were typically 5% under the measured ones (in Carrier and Wei, arXiv:cond-mat/0403409), while its gaps are usually too narrow, and its spin splittings have had only one test against measurement (Sakano et al., arXiv:1205.3005)."}, "notes": ["The bands, and so the gap, were made self-consistent with spin–orbit coupling, with no atom moved.", "The crystal has an inversion, which with time reversal keeps every level twofold, so no band's spins are split.", "Coordinates of k are in the reciprocal axes of the conventional cell.", "The remaining notes are on the crystal's structure and ground state.", "In a crystal of molecules, the gap in r²SCAN+rVV10 was typically 35 to 45% narrower than by G₀W₀ in our tests."], "structure": {"cell": {"a": 6.16, "b": 9.419, "c": 10.238, "alpha": 77.93, "beta": 90.59, "gamma": 73.23}, "sites": [["C", "2i", 0.0222, 0.0729, 0.1411], ["C", "2i", 0.0195, 0.7458, 0.4174], ["C", "2i", 0.0528, 0.0556, 0.7796], ["C", "2i", 0.0691, 0.9918, 0.5646], ["C", "2i", 0.0788, 0.6886, 0.9963], ["C", "2i", 0.146, 0.3052, 0.9847], ["C", "2i", 0.1782, 0.6211, 0.363], ["C", "2i", 0.2342, 0.3975, 0.2944], ["C", "2i", 0.2527, 0.0578, 0.1288], ["C", "2i", 0.3159, 0.1755, 0.0491], ["C", "2i", 0.404, 0.617, 0.3457], ["C", "2i", 0.4607, 0.3844, 0.2734], ["C", "2i", 0.4526, 0.5029, 0.6996], ["H", "2i", -0.0052, 0.153, 0.8262], ["H", "2i", 0.06, 0.7204, 0.5255], ["H", "2i", 0.0898, 0.8796, 0.6288], ["H", "2i", 0.1557, 0.2591, 0.5972], ["H", "2i", 0.1601, 0.3117, 0.2741], ["H", "2i", 0.1864, 0.3994, 0.9201], ["H", "2i", 0.2164, 0.5895, 0.0454], ["H", "2i", 0.2419, -0.0029, 0.5414], ["H", "2i", 0.2403, 0.0219, 0.7866], ["H", "2i", 0.2752, 0.5082, 0.71], ["H", "2i", 0.3782, 0.9539, 0.181], ["H", "2i", 0.494, 0.1677, 0.0385], ["H", "2i", 0.4645, 0.7064, 0.3699], ["H", "2i", 0.4353, 0.7097, 0.7653], ["N", "2i", 0.0416, 0.8958, 0.3594], ["N", "2i", 0.0943, 0.5128, 0.3374], ["N", "2i", 0.1412, 0.8018, 0.9199]], "relaxed_in": "r²SCAN+rVV10", "starting_structure": "a measured one from the Crystallography Open Database"}, "values": {"r²SCAN_gap_without_the_coupling_eV": 3.44, "r²SCAN_gap_with_the_coupling_eV": 3.44, "valence_top_at": "zone-boundary point k = (0, 0.5, 0)", "conduction_bottom_at": "zone-boundary point k = (0, 0.5, 0.5)", "valence_spin_splitting_meV": 0, "valence_spin_splitting_coefficient_α_eV_Å": 0, "conduction_spin_splitting_meV": 0, "conduction_spin_splitting_coefficient_α_eV_Å": 0}, "ground_state": {"method": "r²SCAN+rVV10", "program": "dft", "energy_above_hull_meV_per_atom": 194, "magnetic_order": "none"}, "notes_on_the_results": {"notes": ["Without the coupling, neither edge is a threefold level that lies clear of the other bands, so no split-off energy is given.", "The remaining notes are on the crystal's structure and ground state.", "Its volume ends 7% smaller than in the measured structure from which it began. The calculation leaves out thermal and zero-point expansion."]}, "run_times": {"this_property": ["r²SCAN single point, 2 runs (60 atoms): 6 s (16 k-points) and 15 s (72 k-points) on 16 vCPUs (AMD EPYC).", "r²SCAN single point with band energies, 2 runs (60 atoms, 16 k-points): 9 s (bands at 15 k-points) and 14 s (bands at 85 k-points) on 16 vCPUs (AMD EPYC).", "r²SCAN+SOC single point with band energies (60 atoms, 16 k-points, with a search for the band edges over many further k-points): 24 s on 16 vCPUs (AMD EPYC).", "Together these used 18 vCPU-minutes."]}}